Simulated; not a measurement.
{"formula": "Ba5Nb4O15", "space_group": "P-3m1", "property": "relaxed structure and ground state", "method": {"name": "r²SCAN+rVV10", "program": "dft", "in_general": "The crystal is relaxed with density functional theory in a plane-wave PAW code, using r²SCAN+rVV10, with spin. That is r²SCAN, a meta-GGA functional, with the nonlocal rVV10 term for dispersion forces. DFT starts from a learned potential's guess (PET-MAD or PET-OMat) where that lies near the starting structure, and from the starting structure too where the guess goes far. A few collinear magnetic orders are tried wherever a moment survives, and the relaxation keeps the starting symmetry unless such an order lowers it. All this is at 0 K, for perfectly ordered crystals, without zero-point energy, spin–orbit coupling or a Hubbard U."}, "values": {"volume_Å3_per_atom": 14.22, "density_g_per_cm3": 6.32, "formation_energy_eV_per_atom": -3.279, "cohesive_energy_eV_per_atom": 6.65, "band_gap_eV": 3.19, "least_direct_gap_eV": 3.23, "magnetic_order": "none"}, "structure": {"cell": {"a": 5.79, "c": 11.756}, "sites": [["Ba", "1a", 0, 0, 0], ["Ba", "2d", "1/3", "2/3", 0.2089], ["Ba", "2d", "1/3", "2/3", 0.5714], ["Nb", "2c", 0, 0, 0.3178], ["Nb", "2d", "1/3", "2/3", 0.8946], ["O", "3e", 0.5, 0, 0], ["O", "6i", 0.1642, 0.8358, 0.388], ["O", "6i", 0.1692, 0.8308, 0.8075]], "relaxed_in": "r²SCAN+rVV10", "starting_structure": "a measured one from the Crystallography Open Database", "before_relaxation": {"space_group": "P-3m1", "cell": {"a": 5.795, "c": 11.788}, "sites": [["Ba", "1a", 0, 0, 0], ["Ba", "2d", "1/3", "2/3", 0.2086], ["Ba", "2d", "1/3", "2/3", 0.5728], ["Nb", "2c", 0, 0, 0.3187], ["Nb", "2d", "1/3", "2/3", 0.8959], ["O", "3e", 0.5, 0, 0], ["O", "6i", 0.163, 0.837, 0.3858], ["O", "6i", 0.1707, 0.8293, 0.8065]]}}, "measured": ["Measured at 298 K: a = 5.795 Å and c = 11.788 Å (Hojamberdiev et al., Dalton Transactions, 2016; COD 7039788). The relaxed volume is 0.4% smaller. In the measured cell, the relaxed fractional coordinates put every atom within 0.03 Å of its measured place."], "notes_on_the_results": {"notes": ["Relaxed Ba₅Nb₄O₁₅: space group P-3m1, 24 atoms in the primitive cell, 14.22 Å³ per atom, 6.32 g/cm³", "Neighbours: Ba1 and Ba2 have 12 O at 2.70 to 2.97 Å [BaO₁₂ cuboctahedron]. Ba3 has 12 O (3 at 2.74, 6 at 2.93 and 3 at 3.23 Å) [BaO₁₂ anticuboctahedron]. Nb1 has 6 O (3 at 1.84 and 3 at 2.25 Å) [NbO₆ octahedron, uneven bonds, angles 82 to 101°]. Nb2 has 6 O (3 at 1.94 and 3 at 2.08 Å) [NbO₆ octahedron, angles 88 to 95°]. O1 has 2 Nb at 2.08 Å (180° apart) and 4 Ba (2 at 2.90 and 2 at 2.97 Å). O2 has 1 Nb at 1.84 Å and 4 Ba (1 at 2.70, 1 at 2.74 and 2 at 2.93 Å). O3 has 2 Nb at 1.94 and 2.25 Å (171° apart) and 4 Ba (1 at 2.83, 2 at 2.90 and 1 at 3.23 Å). The shortest Ba–Nb distance is 3.56 Å and Ba–Ba 3.74 Å.", "Formation energy: −3.279 eV per atom, from bcc Ba (space group Im-3m), bcc Nb (space group Im-3m) and O₂ molecules.", "Magnetism: no moments survive from a start with parallel spins.", "Band gap (r²SCAN+rVV10): 3.19 eV, indirect, from A to Γ. At their nearest, the two edges' k-points lie 0.27 Å⁻¹ apart. The least direct gap is 3.23 eV, at A."]}, "run_times": {"this_calculation": ["r²SCAN+rVV10 single point (24 atoms, 36 k-points, spin-polarised): 38 s on 4 vCPUs (AMD EPYC).", "r²SCAN+rVV10 single point (24 atoms, 196 k-points): 11 s on 16 vCPUs (AMD EPYC).", "r²SCAN+rVV10 relaxation (24 atoms, 36 k-points, 8 steps): 35 s on 16 vCPUs (AMD EPYC).", "r²SCAN+rVV10 single point with band energies, 2 runs (24 atoms, 36 k-points): 7 s (bands at 24 k-points) and 13 s (bands at 46 k-points) on 16 vCPUs.", "Together these used 20 vCPU-minutes."]}}